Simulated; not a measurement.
{"formula": "SmFeO3", "space_group": "Pnma", "property": "relaxed structure and ground state", "method": {"name": "vdW-DF-cx", "program": "VASP 6.6.1", "in_general": "The crystal is relaxed with density functional theory in VASP, a plane-wave PAW code, using vdW-DF-cx, a nonlocal van der Waals functional, with spin. DFT starts from a learned potential's guess (PET-MAD or PET-OMat) where that lies near the starting structure, and from the starting structure too where the guess goes far. A few collinear magnetic orders are tried wherever a moment survives, and the relaxation keeps the starting symmetry unless such an order lowers it. All this is at 0 K, for perfectly ordered crystals, without zero-point energy, spin–orbit coupling or a Hubbard U. VASP gives the energies, forces and stresses, and our own optimiser moves the atoms and the cell, with the stress corrected for the finite cutoff.", "caveats": ["Sm's empty 4f level may really lie below the conduction band, and narrow the gap.", "Holding 4f in the core can leave false steps in formation energy against La and Lu, which keep it in the valence. We haven't measured them in vdW-DF-cx. A frozen 4f shell overstates the lanthanides' contraction. In our r²SCAN tests against measured cells, insulators' volumes were typically 2% too large with Pr or Nd and 1 to 2% too small with Dy to Tm, against 0.5% too large with Y, La or Lu.", "This functional's exchange is a GGA's, which makes a magnetic insulator's gap far too narrow, or closes it. In our test rev-vdW-DF2 gave NiCl₂ 1.0 eV, where HSE06 gave 4.2.", "Our PAW files hold the 4f electrons of Sm in the core, as those of a trivalent ion, so its 4f moments and levels are left out unless a method treats that shell by name."]}, "notes": ["Sm is calculated as trivalent, with its 4f electrons held in the core, so their moment and levels are left out.", "This functional's exchange is a GGA's, which makes a magnetic insulator's gap far too narrow, or closes it. In our test rev-vdW-DF2 gave NiCl₂ 1.0 eV, where HSE06 gave 4.2."], "structure": {"cell": {"a": 5.64, "b": 7.634, "c": 5.331}, "sites": [["Sm", "4c", 0.0661, 0.25, 0.5172], ["Fe", "4a", 0, 0, 0], ["O", "4c", 0.4714, 0.25, 0.4035], ["O", "8d", 0.1992, 0.5502, 0.3023]], "relaxed_in": "vdW-DF-cx", "starting_structure": "a measured one from the Crystallography Open Database", "before_relaxation": {"space_group": "Pnma", "cell": {"a": 5.592, "b": 7.706, "c": 5.398}, "sites": [["Sm", "4c", 0.0555, 0.25, 0.5147], ["Fe", "4a", 0, 0, 0], ["O", "4c", 0.474, 0.25, 0.408], ["O", "8d", 0.199, 0.545, 0.303]]}}, "values": {"volume_Å3_per_atom": 11.48, "density_g_per_cm3": 7.36, "formation_energy_eV_per_atom": -2.535, "band_gap_eV": 0.51, "least_direct_gap_eV": 0.51, "magnetic_order_without_4f_moments": "antiferromagnetic", "net_spin_moment_without_4f_moments_μB_per_formula_unit": 0.0, "largest_atomic_spin_moment_without_4f_moments_μB": 3.5}, "measured": ["Measured at an unlisted temperature: a = 5.592 Å, b = 7.706 Å and c = 5.398 Å (Sangaletti et al., Journal of the European Ceramic Society 21, 719, 2001; COD 1526441). The relaxed volume is 1.3% smaller. In the measured cell, the relaxed fractional coordinates put every atom within 0.07 Å of its measured place."], "notes_on_the_results": {"notes": ["Relaxed SmFeO₃: space group Pnma, 20 atoms in the primitive cell, 11.48 Å³ per atom, 7.36 g/cm³", "Neighbours: Sm has 8 O at 2.31 to 2.67 Å [1 more O at 3.13 Å]. Fe has 6 O (2 at 1.98, 2 at 2.00 and 2 at 2.03 Å) [FeO₆ octahedron]. O1 has 2 Fe at 1.98 Å (148° apart) and 2 Sm at 2.31 and 2.36 Å. O2 has 2 Fe at 2.00 and 2.03 Å (148° apart) and 3 Sm (1 at 2.34, 1 at 2.53 and 1 at 2.67 Å). The shortest Sm–Fe distance is 3.10 Å, Sm–Sm 3.76 Å and Fe–Fe 3.82 Å.", "Formation energy: −2.535 eV per atom, from rhombohedral Sm (space group R-3m), ferromagnetic bcc Fe (space group Im-3m) and O₂ molecules.", "Holding 4f in the core can leave false steps in formation energy against La and Lu, which keep it in the valence. We haven't measured them in vdW-DF-cx. A frozen 4f shell overstates the lanthanides' contraction. In our r²SCAN tests against measured cells, insulators' volumes were typically 2% too large with Pr or Nd and 1 to 2% too small with Dy to Tm, against 0.5% too large with Y, La or Lu. Sm's empty 4f level may really lie below the conduction band, and narrow the gap.", "Magnetism: antiferromagnetic, with no net moment. Spins are opposed in all of the Fe–Fe pairs at 3.82 Å and in all at 3.88 Å. The spins form alternating (110) layers, 2.3 Å apart. The pairs that O bridges at over 140° are Fe–O–Fe at 3.82 Å (148°) and 3.88 Å (148°), all opposed. The moments within atomic spheres, whose radii are about 0.4 of each atom's shortest bond and so grow with it, are Fe ±3.50 μB. Sm's 4f moment is left out, since its 4f electrons are held in the core.", "This is the lowest state found from 30 collinear starts. On one structure close to the final one, rougher runs with fewer k-points give the states these energies in meV per Fe, by the share of Fe–Fe pairs that are opposed: this order (all at 3.82 Å and all at 3.88 Å), −167; none at 3.82 Å and all at 3.88 Å, −75; none at 3.82 Å and half at 3.88 Å, −26; half at 3.82 Å and half at 3.88 Å, −25; parallel, 0. With each relaxed and with the full k-points, this state lies 93 meV per Fe below parallel spins. The list leaves out further states, from −12.3 up. In the list, the states at −75, −26, −25 and 0 are metals.", "Band gap (vdW-DF-cx): 0.51 eV, direct, at the zone-boundary point k = (0, 0.5, 0.5). Here k is in the reciprocal axes of the conventional cell."]}, "run_times": {"this_calculation": ["VASP, vdW-DF-cx single point, 38 runs: from 62 s (20 atoms, 24 k-points, spin-polarised, light settings) to 40 min (80 atoms, 16 k-points, spin-polarised, light settings) on 32 vCPUs, summing to 3.6 h.", "The learned potential PET-OMat, finite-difference Hessian to precondition DFT's relaxation, 9 runs: from 9 s (20 atoms) to 18 s (40 atoms) on 4 vCPUs, summing to 2.0 min.", "VASP, vdW-DF-cx relaxation, 9 runs (spin-polarised): from 11 min (20 atoms, 54 k-points, 6 steps) to 1.9 h (40 atoms, 48 k-points, 12 steps) on 32 vCPUs, summing to 6.5 h.", "VASP, vdW-DF-cx single point with band energies (20 atoms, 96 k-points, bands at 181 k-points, spin-polarised): 19 min on 32 vCPUs (AMD EPYC).", "Together these used 335 vCPU-hours."]}}